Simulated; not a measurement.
{"material": "Cr₃Ga on Ge(111)", "family": "metallic compounds on silicon and germanium", "design": {"semiconductor": "Ge", "face": "(111)", "contact": "Cr3Ga"}, "name": "Cr₃Ga on Ge(111)", "semiconductor": "Ge", "semiconductor_face": "(111)", "contact": "Cr3Ga", "contact_structure": "relaxed from COD 1524415", "contact_space_group": "Pm-3n", "spin": "none, so any magnetic order is left out", "terminating_element": null, "segregated_element": null, "method": "Periodic cells of alternating semiconductor and contact, each with two interfaces and its own orientation of the contact, which takes the strain. The learned potential PET-MAD chose each cell's endings and arrangement. Our DFT code then relaxed all but the semiconductor's middle in r²SCAN (PAW, 480 eV). A barrier joins r²SCAN's Fermi level to the bulk's HSE06 band edges through the electrostatic potential in that middle, with spin–orbit coupling in the valence edge. It and the interface energy are means of the cell's two interfaces. The interface energy is against the bulk semiconductor and the strained contact, whose strain energy is the learned potential's, at the chemical potentials given, which are in the middle of any range that is left free, and against the pure element for any added atoms. That with no reservoir has each cell at the potentials that favour it least, of those that the two crystals allow. A relaxation has settled once its forces are under 0.12 eV/Å and the next step promises under 0.03 eV, or once they are under 0.35 eV/Å and two steps have gained under 0.03 eV.", "check_against_measurements": {"summary": "This method failed its comparison with measurements on such contacts. Against published barriers of 12 compound contacts on Si and Ge, half of them sputtered nitrides and most with one reading, it was 0.30 eV off (root mean square). The difference between two contacts was 0.36 eV off, which is worse than the 0.26 eV of predicting none, and had the right sign in only 7 of 18 pairs that differ by 0.2 eV or more. Three of the nitrides, including the worst miss, had an amorphous layer at the interface, which the calculation lacks, but it fails without them too. SiGe and interface energies are unchecked. So these values are this method's, and aren't known to be a real contact's.", "properties": {}}, "known_limit": "In the comparison with measurements, six of the seven contacts on Ge whose electron barriers were calculated under 0.35 eV measure 0.49 to 0.60 eV. So a low calculated electron barrier on Ge, or a high one for holes, is probably not a real contact's.", "notes": ["every interface is clean and at 0 K; the search lets the outer 3 to 4 Å of each crystal mix, which for a reactive metal can take up most or all of the contact, as that may be only 11 Å thick", "the search is short and can miss the lowest arrangement, and the barriers have no image lowering or band bending", "the k-mesh is shifted to leave out the zone's centre, so states at a band's very edge aren't sampled; a negative barrier means that the Fermi level lies in the band, and its size is rough", "VASP supplied the band edges' small steps from the k-mesh to the true extrema, and the spin–orbit shift"], "caution": "Some of these results are doubtful; see the notes after them.", "electron_barrier_eV": 0.63, "hole_barrier_eV": 0.02, "hse06_band_gap_eV": 0.65, "interface_energy_J_per_m2": 1.6, "interface_energy_with_no_reservoir_J_per_m2": 1.63, "values_are": "means over the cells", "cells_without_a_result": 0, "barrier_standard_error_eV": 0.1, "barrier_standard_error_is": "from the 0.14 eV by which such a contact's cells usually scatter", "chemical_potentials_against_the_elements_eV": {"Ge": 0.0, "Cr": -0.03, "Ga": -0.1}, "cells": [{"contact_face": "(111)", "contact_strains_percent": [-4.8, -4.8], "area_angstrom2": 97.6, "formula": "Cr81Ga31Ge100", "electron_barrier_eV": 0.63, "hole_barrier_eV": 0.02, "interface_energy_J_per_m2": 1.58, "rough_electron_barriers_at_the_semiconductors_upper_and_lower_faces_from_the_field_in_its_middle_eV": [0.56, 0.71], "k_mesh": [4, 4, 1], "largest_force_eV_per_angstrom": 0.082, "relaxation_settled": true, "thickest_mixed_layer_angstrom": 1.2, "contact_atoms": 112, "contact_atoms_over_3.6_angstrom_from_the_semiconductors": 70, "structure_from_the_learned_potential": {"lattice_angstrom": [[-2.007, 10.427, 0.0], [-8.027, -6.951, 0.0], [3.448, 3.825, 36.664]], "species": ["Ga", "Ga", "Ga", "Cr", "Cr", "Cr", "Cr", "Cr", "Cr", "Cr", "Cr", "Cr", "Ga", "Ga", "Ga", "Cr", "Cr", "Cr", "Cr", "Cr", "Cr", "Cr", "Cr", "Cr", "Ge", "Ga", "Ge", "Ge", "Ga", "Ge", "Ga", "Ga", "Ge", "Ge", "Ge", "Ge", "Ge", "Ge", "Ge", "Ge", "Ge", "Ge", "Ge", "Ge", "Ge", "Ge", "Ge", "Ge", "Ge", "Ge", "Ge", "Ge", "Ge", "Ge", "Ge", "Ge", "Ge", "Ge", "Ge", "Ge", "Ge", "Ge", "Ge", "Ge", "Ge", "Ge", "Ge", "Ge", "Ge", "Ge", "Ge", "Ge", "Ge", "Ge", "Ge", "Ge", "Ge", "Ge", "Ge", "Ge", "Ge", "Ge", "Ge", "Ge", "Ge", "Ge", "Ge", "Ge", "Ge", "Ge", "Ge", "Ge", "Ge", "Ge", "Ge", "Ge", "Ge", "Ge", "Ge", "Ge", "Ge", "Ge", "Ge", "Ge", "Ge", "Ge", "Ge", "Ge", "Ge", "Ge", "Ge", "Ge", "Ge", "Ge", "Ge", "Ge", "Ge", "Ge", "Ge", "Ge", "Ge", "Ge", "Ga", "Ge", "Ge", "Ge", "Ga", "Ga", "Ge", "Ge", "Ge", "Cr", "Cr", "Cr", "Cr", "Cr", "Cr", "Cr", "Cr", "Cr", "Ga", "Ga", "Ga", "Cr", "Cr", "Cr", "Cr", "Cr", "Cr", "Cr", "Cr", "Cr", "Ga", "Ga", "Ga", "Cr", "Cr", "Cr", "Cr", "Cr", "Cr", "Cr", "Cr", "Cr", "Ga", "Ga", "Ga", "Cr", "Cr", "Cr", "Cr", "Cr", "Cr", "Cr", "Cr", "Cr", "Ga", "Ga", "Ga", "Cr", "Cr", "Cr", "Cr", "Cr", "Cr", "Cr", "Cr", "Cr", "Ga", "Ga", "Ga", "Cr", "Cr", "Cr", "Cr", "Cr", "Cr", "Cr", "Cr", "Cr", "Ga", "Ga", "Ga", "Cr", "Cr", "Cr", "Cr", "Cr", "Cr", "Cr", "Cr", "Cr"], "cartesian_positions_angstrom": [[-5.412, -0.181, -14.988], [-7.406, -5.976, -14.969], [-3.398, 5.582, -14.959], [-7.534, -1.105, -14.243], [-7.151, -3.667, -14.233], [-3.53, -1.603, -14.25], [-5.108, 2.143, -14.209], [-3.126, 7.92, -14.237], [-1.513, 4.223, -14.215], [-7.552, 3.022, -14.196], [-1.547, 0.051, -14.227], [-5.58, 4.68, -14.174], [-2.673, 2.14, -13.532], [-8.778, 0.913, -13.521], [-4.774, -3.619, -13.502], [-3.891, 0.118, -13.076], [-9.932, 2.976, -13.063], [-4.42, 6.684, -13.009], [-6.407, 0.893, -12.881], [-8.03, 4.782, -12.856], [-3.816, 4.21, -12.842], [-5.795, -1.456, -12.789], [-2.031, 5.893, -12.764], [-8.347, -4.93, -12.766], [-7.992, -2.455, -12.202], [-2.086, -1.363, -12.018], [-7.638, 2.68, -11.653], [-4.745, 2.261, -11.658], [-5.876, 4.924, -11.483], [-2.015, 3.46, -11.256], [-8.041, -0.12, -11.146], [-6.073, -3.764, -11.138], [-7.962, -6.567, -10.885], [-4.531, -0.317, -10.865], [-3.646, 6.616, -10.837], [-6.011, 3.565, -8.953], [-2.004, 3.504, -8.705], [-7.995, -0.009, -8.663], [-6.044, -3.505, -8.661], [-4.085, -0.017, -8.504], [-9.994, 3.529, -8.492], [-3.956, 6.905, -8.469], [-6.061, 1.275, -7.82], [-2.026, 1.195, -7.812], [-8.022, -2.315, -7.799], [-4.038, 4.56, -7.782], [-4.036, -2.363, -7.788], [-1.946, 8.115, -7.781], [-7.934, 4.642, -7.77], [-8.027, -2.317, -5.325], [-2.007, 8.11, -5.325], [-6.02, 1.158, -5.325], [-8.027, 4.634, -5.325], [-2.007, 1.158, -5.325], [-4.013, 4.634, -5.325], [-4.013, -2.317, -5.325], [-6.02, -1.158, -4.506], [-8.027, 2.317, -4.506], [-4.013, 2.317, -4.506], [-6.02, 5.793, -4.506], [-8.027, -4.634, -4.506], [-2.007, 5.793, -4.506], [-2.007, -1.158, -4.506], [-6.02, -1.158, -2.048], [-8.027, 2.317, -2.048], [-4.013, 2.317, -2.048], [-6.02, 5.793, -2.048], [-8.027, -4.634, -2.048], [-2.007, 5.793, -2.048], [-2.007, -1.158, -2.048], [-4.013, 0.0, -1.229], [-6.02, 3.476, -1.229], [-2.007, 3.476, -1.229], [-4.013, 6.951, -1.229], [-6.02, -3.476, -1.229], [-8.027, 0.0, -1.229], [-2.007, 10.427, -1.229], [-4.013, 0.0, 1.229], [-6.02, 3.476, 1.229], [-2.007, 3.476, 1.229], [-4.013, 6.951, 1.229], [-6.02, -3.476, 1.229], [-8.027, 0.0, 1.229], [0.0, 0.0, 1.229], [-2.007, 1.158, 2.048], [-4.013, 4.634, 2.048], [-8.027, -2.317, 2.048], [-2.007, 8.11, 2.048], [-4.013, -2.317, 2.048], [-6.02, 1.158, 2.048], [-8.027, 4.634, 2.048], [-2.007, 1.158, 4.506], [-4.013, 4.634, 4.506], [-8.027, -2.317, 4.506], [-2.007, 8.11, 4.506], [-4.013, -2.317, 4.506], [-6.02, 1.158, 4.506], [-8.027, 4.634, 4.506], [-8.027, -4.634, 5.325], [-2.007, 5.793, 5.325], [-6.02, -1.158, 5.325], [-8.027, 2.317, 5.325], [-2.007, -1.158, 5.325], [-4.013, 2.317, 5.325], [-6.02, 5.793, 5.325], [-2.061, -1.207, 7.742], [-5.966, -1.215, 7.754], [-4.003, 2.275, 7.758], [-6.016, 5.881, 7.797], [-8.008, -4.554, 7.813], [-2.078, 5.795, 7.826], [-8.026, 2.326, 7.885], [-0.118, 0.041, 8.513], [-7.983, -0.083, 8.518], [-5.95, 3.552, 8.552], [-2.052, 3.468, 8.617], [-4.003, -0.042, 8.667], [-4.043, 6.99, 8.806], [-5.986, -3.444, 8.817], [-1.01, 0.203, 10.802], [-7.464, -0.447, 10.863], [-5.338, 3.995, 10.882], [-2.666, 3.195, 10.989], [-3.787, -0.572, 11.18], [-4.268, 7.119, 11.41], [-5.668, -3.092, 11.423], [-7.816, 4.506, 11.714], [-1.792, 8.481, 11.716], [-1.828, 5.754, 11.722], [-8.11, -4.482, 11.742], [-4.786, 1.482, 12.149], [-5.897, -0.793, 12.719], [-3.888, 4.94, 12.757], [-2.292, 1.306, 12.759], [-1.893, -1.196, 12.782], [-6.107, 5.935, 12.81], [-7.758, -2.348, 12.813], [-7.828, -6.583, 12.983], [-8.248, 0.188, 13.042], [-5.883, 3.399, 13.116], [-7.991, 2.466, 13.577], [-1.942, 3.626, 13.569], [-3.99, -2.153, 13.565], [-6.193, -3.102, 14.142], [-4.041, 6.821, 14.145], [-3.654, 0.238, 14.169], [-8.089, -4.814, 14.222], [-6.12, 0.994, 14.227], [-1.617, 6.014, 14.233], [-2.196, 8.542, 14.254], [-7.619, 4.849, 14.267], [-4.19, 2.763, 14.279], [-1.328, 0.16, 14.917], [-7.28, -1.027, 14.95], [-5.275, 4.849, 14.978], [-2.498, -1.883, 15.586], [-8.516, -3.028, 15.612], [-6.513, 2.763, 15.641], [-4.937, -1.03, 15.614], [-2.933, 4.752, 15.617], [-8.972, 3.612, 15.627], [-4.454, -3.556, 15.61], [-2.439, 2.215, 15.621], [-8.476, 1.054, 15.637], [-6.641, -4.467, 16.278], [-4.637, 1.31, 16.28], [-2.638, 7.102, 16.281], [-6.303, -2.14, 16.957], [-4.304, 3.65, 16.967], [-2.315, 9.444, 16.962], [-2.777, -0.133, 16.949], [-8.796, -1.295, 16.963], [-6.796, 4.504, 16.976], [-4.817, 6.235, 16.973], [-0.803, 1.589, 16.954], [-6.82, 0.43, 16.971], [-3.958, -2.151, 17.668], [-1.958, 3.635, 17.671], [-7.988, 2.471, 17.676], [-5.162, -4.188, 18.326], [-3.161, 1.601, 18.327], [-9.188, 0.435, 18.34], [-7.622, -3.341, 18.325], [-5.622, 2.448, 18.34], [-3.607, 8.243, 18.334], [-7.135, -5.895, 18.334], [-5.121, -0.102, 18.332], [-3.122, 5.695, 18.335], [-1.297, 0.158, 18.992], [-7.305, -0.995, 18.989], [-5.302, 4.785, 18.997], [-0.969, 2.483, 19.685], [-6.991, 1.326, 19.706], [-4.983, 7.114, 19.692], [-5.452, -2.434, 19.69], [-3.45, 3.352, 19.699], [-9.478, 2.193, 19.703], [-7.482, 3.899, 19.696], [-3.461, -0.728, 19.704], [-1.453, 5.074, 19.69], [-6.637, -4.476, 20.369], [-4.631, 1.318, 20.381], [-2.633, 7.11, 20.403], [-7.866, -6.531, 21.041], [-5.834, -0.712, 21.047], [-3.848, 5.077, 21.072], [-2.268, 1.291, 21.05], [-8.286, 0.122, 21.069], [-6.264, 5.912, 21.039], [-1.771, -1.244, 21.081], [-7.799, -2.39, 21.023], [-5.795, 3.372, 21.057]]}, "structure_relaxed_in_r2scan": {"lattice_angstrom": [[-2.007, 10.427, 0.0], [-8.027, -6.951, 0.0], [3.433, 3.823, 36.688]], "species": ["Ga", "Ga", "Ga", "Cr", "Cr", "Cr", "Cr", "Cr", "Cr", "Cr", "Cr", "Cr", "Ga", "Ga", "Ga", "Cr", "Cr", "Cr", "Cr", "Cr", "Cr", "Cr", "Cr", "Cr", "Ge", "Ga", "Ge", "Ge", "Ga", "Ge", "Ga", "Ga", "Ge", "Ge", "Ge", "Ge", "Ge", "Ge", "Ge", "Ge", "Ge", "Ge", "Ge", "Ge", "Ge", "Ge", "Ge", "Ge", "Ge", "Ge", "Ge", "Ge", "Ge", "Ge", "Ge", "Ge", "Ge", "Ge", "Ge", "Ge", "Ge", "Ge", "Ge", "Ge", "Ge", "Ge", "Ge", "Ge", "Ge", "Ge", "Ge", "Ge", "Ge", "Ge", "Ge", "Ge", "Ge", "Ge", "Ge", "Ge", "Ge", "Ge", "Ge", "Ge", "Ge", "Ge", "Ge", "Ge", "Ge", "Ge", "Ge", "Ge", "Ge", "Ge", "Ge", "Ge", "Ge", "Ge", "Ge", "Ge", "Ge", "Ge", "Ge", "Ge", "Ge", "Ge", "Ge", "Ge", "Ge", "Ge", "Ge", "Ge", "Ge", "Ge", "Ge", "Ge", "Ge", "Ge", "Ge", "Ge", "Ge", "Ge", "Ga", "Ge", "Ge", "Ge", "Ga", "Ga", "Ge", "Ge", "Ge", "Cr", "Cr", "Cr", "Cr", "Cr", "Cr", "Cr", "Cr", "Cr", "Ga", "Ga", "Ga", "Cr", "Cr", "Cr", "Cr", "Cr", "Cr", "Cr", "Cr", "Cr", "Ga", "Ga", "Ga", "Cr", "Cr", "Cr", "Cr", "Cr", "Cr", "Cr", "Cr", "Cr", "Ga", "Ga", "Ga", "Cr", "Cr", "Cr", "Cr", "Cr", "Cr", "Cr", "Cr", "Cr", "Ga", "Ga", "Ga", "Cr", "Cr", "Cr", "Cr", "Cr", "Cr", "Cr", "Cr", "Cr", "Ga", "Ga", "Ga", "Cr", "Cr", "Cr", "Cr", "Cr", "Cr", "Cr", "Cr", "Cr", "Ga", "Ga", "Ga", "Cr", "Cr", "Cr", "Cr", "Cr", "Cr", "Cr", "Cr", "Cr"], "cartesian_positions_angstrom": [[-5.386, -0.15, -14.956], [-7.388, -5.987, -14.938], [-3.402, 5.585, -14.926], [-7.49, -1.132, -14.249], [-7.194, -3.664, -14.23], [-3.541, -1.61, -14.236], [-5.128, 2.159, -14.131], [-3.118, 7.914, -14.203], [-1.474, 4.263, -14.23], [-7.534, 3.034, -14.134], [-1.538, 0.079, -14.207], [-5.565, 4.667, -14.134], [-2.647, 2.196, -13.54], [-8.755, 0.876, -13.519], [-4.81, -3.624, -13.508], [-3.803, 0.121, -13.083], [-9.957, 2.93, -13.06], [-4.455, 6.774, -13.023], [-6.385, 0.874, -12.795], [-8.024, 4.783, -12.801], [-3.817, 4.247, -12.78], [-5.751, -1.442, -12.776], [-2.054, 5.892, -12.72], [-8.315, -4.936, -12.742], [-7.975, -2.415, -12.168], [-2.074, -1.345, -12.006], [-7.664, 2.65, -11.601], [-4.695, 2.25, -11.622], [-5.884, 4.922, -11.396], [-1.963, 3.393, -11.224], [-8.358, -0.056, -11.063], [-5.966, -3.632, -11.117], [-7.91, -6.633, -10.88], [-4.53, -0.242, -10.877], [-3.68, 6.524, -10.848], [-6.021, 3.559, -8.894], [-2.011, 3.496, -8.681], [-8.008, 0.007, -8.637], [-6.037, -3.498, -8.654], [-4.097, -0.022, -8.499], [-10.004, 3.533, -8.48], [-3.962, 6.897, -8.474], [-6.061, 1.266, -7.807], [-2.037, 1.185, -7.809], [-8.02, -2.314, -7.806], [-4.039, 4.558, -7.772], [-4.034, -2.367, -7.789], [-1.959, 8.116, -7.776], [-7.949, 4.651, -7.765], [-8.027, -2.317, -5.325], [-2.007, 8.11, -5.325], [-6.02, 1.158, -5.325], [-8.027, 4.634, -5.325], [-2.007, 1.158, -5.325], [-4.013, 4.634, -5.325], [-4.013, -2.317, -5.325], [-6.02, -1.158, -4.506], [-8.027, 2.317, -4.506], [-4.013, 2.317, -4.506], [-6.02, 5.793, -4.506], [-8.027, -4.634, -4.506], [-2.007, 5.793, -4.506], [-2.007, -1.158, -4.506], [-6.02, -1.158, -2.048], [-8.027, 2.317, -2.048], [-4.013, 2.317, -2.048], [-6.02, 5.793, -2.048], [-8.027, -4.634, -2.048], [-2.007, 5.793, -2.048], [-2.007, -1.158, -2.048], [-4.013, 0.0, -1.229], [-6.02, 3.476, -1.229], [-2.007, 3.476, -1.229], [-4.013, 6.951, -1.229], [-6.02, -3.476, -1.229], [-8.027, 0.0, -1.229], [-2.007, 10.427, -1.229], [-4.013, 0.0, 1.229], [-6.02, 3.476, 1.229], [-2.007, 3.476, 1.229], [-4.013, 6.951, 1.229], [-6.02, -3.476, 1.229], [-8.027, 0.0, 1.229], [0.0, 0.0, 1.229], [-2.007, 1.158, 2.048], [-4.013, 4.634, 2.048], [-8.027, -2.317, 2.048], [-2.007, 8.11, 2.048], [-4.013, -2.317, 2.048], [-6.02, 1.158, 2.048], [-8.027, 4.634, 2.048], [-2.007, 1.158, 4.506], [-4.013, 4.634, 4.506], [-8.027, -2.317, 4.506], [-2.007, 8.11, 4.506], [-4.013, -2.317, 4.506], [-6.02, 1.158, 4.506], [-8.027, 4.634, 4.506], [-8.027, -4.634, 5.325], [-2.007, 5.793, 5.325], [-6.02, -1.158, 5.325], [-8.027, 2.317, 5.325], [-2.007, -1.158, 5.325], [-4.013, 2.317, 5.325], [-6.02, 5.793, 5.325], [-2.058, -1.209, 7.734], [-5.978, -1.199, 7.753], [-3.997, 2.282, 7.758], [-6.029, 5.874, 7.785], [-8.017, -4.564, 7.813], [-2.07, 5.79, 7.809], [-8.037, 2.341, 7.888], [-0.121, 0.04, 8.522], [-8.001, -0.063, 8.508], [-5.953, 3.549, 8.547], [-2.043, 3.473, 8.614], [-3.998, -0.044, 8.644], [-4.037, 6.971, 8.753], [-5.996, -3.441, 8.777], [-0.974, 0.175, 10.819], [-7.542, -0.365, 10.872], [-5.303, 3.977, 10.878], [-2.671, 3.172, 10.968], [-3.818, -0.645, 11.115], [-4.215, 7.092, 11.317], [-5.68, -3.117, 11.339], [-7.76, 4.48, 11.67], [-1.748, 8.5, 11.663], [-1.779, 5.654, 11.688], [-8.148, -4.487, 11.718], [-4.747, 1.442, 12.135], [-5.895, -0.799, 12.672], [-3.869, 5.01, 12.794], [-2.3, 1.253, 12.728], [-1.879, -1.295, 12.771], [-6.149, 5.96, 12.806], [-7.723, -2.359, 12.771], [-7.759, -6.549, 12.959], [-8.29, 0.216, 13.073], [-5.843, 3.355, 13.094], [-7.971, 2.484, 13.634], [-1.934, 3.598, 13.522], [-4.01, -2.136, 13.565], [-6.19, -3.086, 14.149], [-4.077, 6.81, 14.132], [-3.622, 0.245, 14.167], [-8.045, -4.814, 14.197], [-6.103, 0.957, 14.187], [-1.647, 6.008, 14.202], [-2.211, 8.522, 14.19], [-7.603, 4.898, 14.227], [-4.177, 2.754, 14.245], [-1.303, 0.16, 14.871], [-7.295, -1.04, 14.92], [-5.276, 4.837, 14.961], [-2.504, -1.866, 15.594], [-8.536, -3.029, 15.613], [-6.511, 2.775, 15.646], [-4.948, -1.028, 15.624], [-2.925, 4.743, 15.608], [-8.978, 3.608, 15.642], [-4.443, -3.557, 15.618], [-2.422, 2.211, 15.626], [-8.467, 1.04, 15.638], [-6.64, -4.464, 16.271], [-4.638, 1.321, 16.258], [-2.643, 7.107, 16.255], [-6.31, -2.137, 16.952], [-4.306, 3.651, 16.964], [-2.316, 9.449, 16.956], [-2.778, -0.133, 16.926], [-8.797, -1.287, 16.959], [-6.791, 4.505, 16.975], [-4.811, 6.233, 16.981], [-0.8, 1.59, 16.946], [-6.818, 0.426, 16.953], [-3.959, -2.153, 17.682], [-1.954, 3.64, 17.688], [-7.99, 2.466, 17.685], [-5.175, -4.19, 18.344], [-3.172, 1.607, 18.321], [-9.204, 0.433, 18.347], [-7.612, -3.347, 18.342], [-5.62, 2.443, 18.338], [-3.602, 8.233, 18.345], [-7.132, -5.888, 18.348], [-5.112, -0.094, 18.334], [-3.118, 5.706, 18.343], [-1.306, 0.162, 18.989], [-7.298, -0.989, 18.985], [-5.303, 4.782, 19.003], [-0.972, 2.491, 19.718], [-7.009, 1.335, 19.74], [-4.985, 7.114, 19.728], [-5.446, -2.443, 19.714], [-3.432, 3.36, 19.727], [-9.48, 2.189, 19.725], [-7.487, 3.895, 19.72], [-3.464, -0.742, 19.733], [-1.451, 5.09, 19.718], [-6.641, -4.48, 20.421], [-4.631, 1.323, 20.375], [-2.641, 7.113, 20.456], [-7.883, -6.543, 21.048], [-5.83, -0.711, 21.056], [-3.862, 5.074, 21.089], [-2.267, 1.304, 21.067], [-8.282, 0.12, 21.076], [-6.256, 5.909, 21.053], [-1.78, -1.229, 21.101], [-7.803, -2.375, 21.032], [-5.801, 3.371, 21.075]]}}, {"contact_face": "(111)", "contact_strains_percent": [-4.8, -4.8], "area_angstrom2": 97.6, "formula": "Cr81Ga32Ge100", "electron_barrier_eV": 0.63, "hole_barrier_eV": 0.03, "interface_energy_J_per_m2": 1.61, "k_mesh": [4, 4, 1], "largest_force_eV_per_angstrom": 0.051, "relaxation_settled": true, "thickest_mixed_layer_angstrom": 1.1, "contact_atoms": 113, "contact_atoms_over_3.6_angstrom_from_the_semiconductors": 68, "structure_from_the_learned_potential": {"lattice_angstrom": [[-2.007, 10.427, 0.0], [-8.027, -6.951, 0.0], [4.557, -1.209, 36.705]], "species": ["Ga", "Ga", "Ga", "Cr", "Cr", "Cr", "Cr", "Cr", "Cr", "Cr", "Cr", "Cr", "Ga", "Ga", "Ga", "Cr", "Cr", "Cr", "Cr", "Cr", "Cr", "Cr", "Cr", "Cr", "Ge", "Ga", "Ge", "Ge", "Ga", "Ge", "Ge", "Ga", "Ga", "Ge", "Ge", "Ge", "Ge", "Ge", "Ge", "Ge", "Ge", "Ge", "Ge", "Ge", "Ge", "Ge", "Ge", "Ge", "Ge", "Ge", "Ge", "Ge", "Ge", "Ge", "Ge", "Ge", "Ge", "Ge", "Ge", "Ge", "Ge", "Ge", "Ge", "Ge", "Ge", "Ge", "Ge", "Ge", "Ge", "Ge", "Ge", "Ge", "Ge", "Ge", "Ge", "Ge", "Ge", "Ge", "Ge", "Ge", "Ge", "Ge", "Ge", "Ge", "Ge", "Ge", "Ge", "Ge", "Ge", "Ge", "Ge", "Ge", "Ge", "Ge", "Ge", "Ge", "Ge", "Ge", "Ge", "Ge", "Ge", "Ge", "Ge", "Ge", "Ge", "Ge", "Ge", "Ge", "Ge", "Ge", "Ge", "Ge", "Ge", "Ge", "Ge", "Ge", "Ge", "Ge", "Ge", "Ge", "Ge", "Ge", "Ge", "Ga", "Ge", "Ge", "Ge", "Ga", "Ga", "Ge", "Ge", "Ga", "Cr", "Cr", "Cr", "Cr", "Cr", "Cr", "Cr", "Cr", "Cr", "Ga", "Ga", "Ga", "Cr", "Cr", "Cr", "Cr", "Cr", "Cr", "Cr", "Cr", "Cr", "Ga", "Ga", "Ga", "Cr", "Cr", "Cr", "Cr", "Cr", "Cr", "Cr", "Cr", "Cr", "Ga", "Ga", "Ga", "Cr", "Cr", "Cr", "Cr", "Cr", "Cr", "Cr", "Cr", "Cr", "Ga", "Ga", "Ga", "Cr", "Cr", "Cr", "Cr", "Cr", "Cr", "Cr", "Cr", "Cr", "Ga", "Ga", "Ga", "Cr", "Cr", "Cr", "Cr", "Cr", "Cr", "Cr", "Cr", "Cr", "Ga", "Ga", "Ga", "Cr", "Cr", "Cr", "Cr", "Cr", "Cr", "Cr", "Cr", "Cr"], "cartesian_positions_angstrom": [[-2.642, 4.821, -15.032], [-8.661, 3.639, -15.008], [-4.649, -0.989, -14.955], [-2.924, 2.502, -14.288], [-4.913, -3.328, -14.291], [-6.539, 4.562, -14.273], [-6.509, 0.433, -14.251], [-4.521, 6.162, -14.258], [-0.483, 1.588, -14.275], [-8.487, -1.213, -14.259], [-8.941, 1.316, -14.248], [-2.486, -0.068, -14.19], [-3.355, 8.227, -13.601], [-7.283, -3.327, -13.617], [-5.3, 2.534, -13.566], [-1.587, 3.777, -13.091], [-2.143, 10.3, -13.051], [-4.09, 0.52, -13.03], [-2.209, 6.178, -12.914], [-7.667, 2.569, -12.915], [-4.014, 4.481, -12.83], [-8.275, 4.996, -12.824], [-3.781, -2.108, -12.815], [-6.003, -1.396, -12.8], [-5.993, 5.908, -12.233], [-1.884, 1.628, -12.098], [-6.507, 0.787, -11.772], [-9.321, 1.156, -11.727], [-8.193, -1.459, -11.573], [-2.066, -0.742, -11.533], [-6.022, -3.373, -11.217], [-3.897, 6.789, -11.142], [-6.071, 3.588, -11.145], [-9.069, 3.701, -10.905], [-2.412, 4.103, -10.894], [-4.516, -0.457, -10.838], [-8.047, -0.047, -8.949], [-6.018, -3.478, -8.675], [-4.0, 6.952, -8.661], [-6.001, 3.475, -8.652], [-9.906, 3.459, -8.59], [-2.034, 3.566, -8.541], [-4.106, -0.05, -8.482], [-1.995, 1.158, -7.893], [-1.946, 8.044, -7.831], [-6.138, 1.146, -7.808], [-7.992, -2.256, -7.797], [-4.008, -2.379, -7.765], [-7.961, 4.662, -7.75], [-4.055, 4.669, -7.739], [-8.027, -2.317, -5.325], [-2.007, 8.11, -5.325], [-6.02, 1.158, -5.325], [-8.027, 4.634, -5.325], [-2.007, 1.158, -5.325], [-4.013, 4.634, -5.325], [-4.013, -2.317, -5.325], [-6.02, -1.158, -4.506], [-8.027, 2.317, -4.506], [-4.013, 2.317, -4.506], [-6.02, 5.793, -4.506], [-8.027, -4.634, -4.506], [-2.007, 5.793, -4.506], [-2.007, -1.158, -4.506], [-6.02, -1.158, -2.048], [-8.027, 2.317, -2.048], [-4.013, 2.317, -2.048], [-6.02, 5.793, -2.048], [-8.027, -4.634, -2.048], [-2.007, 5.793, -2.048], [-2.007, -1.158, -2.048], [-4.013, 0.0, -1.229], [-6.02, 3.476, -1.229], [-2.007, 3.476, -1.229], [-4.013, 6.951, -1.229], [-6.02, -3.476, -1.229], [-8.027, 0.0, -1.229], [-2.007, 10.427, -1.229], [-4.013, 0.0, 1.229], [-6.02, 3.476, 1.229], [-2.007, 3.476, 1.229], [-4.013, 6.951, 1.229], [-6.02, -3.476, 1.229], [-8.027, 0.0, 1.229], [0.0, 0.0, 1.229], [-2.007, 1.158, 2.048], [-4.013, 4.634, 2.048], [-8.027, -2.317, 2.048], [-2.007, 8.11, 2.048], [-4.013, -2.317, 2.048], [-6.02, 1.158, 2.048], [-8.027, 4.634, 2.048], [-2.007, 1.158, 4.506], [-4.013, 4.634, 4.506], [-8.027, -2.317, 4.506], [-2.007, 8.11, 4.506], [-4.013, -2.317, 4.506], [-6.02, 1.158, 4.506], [-8.027, 4.634, 4.506], [-8.027, -4.634, 5.325], [-2.007, 5.793, 5.325], [-6.02, -1.158, 5.325], [-8.027, 2.317, 5.325], [-2.007, -1.158, 5.325], [-4.013, 2.317, 5.325], [-6.02, 5.793, 5.325], [-6.088, 5.742, 7.72], [-8.077, -4.562, 7.742], [-5.95, -1.176, 7.794], [-3.996, 2.299, 7.787], [-7.98, 2.36, 7.818], [-2.002, 5.739, 7.852], [-2.075, -1.112, 7.859], [-4.088, 6.899, 8.49], [-8.036, -6.875, 8.535], [-7.953, 0.012, 8.551], [-6.046, -3.517, 8.62], [-5.941, 3.482, 8.692], [-2.049, 3.434, 8.79], [-4.057, 0.062, 8.834], [-4.576, 6.219, 10.803], [-8.018, -6.194, 10.88], [-7.239, 0.214, 10.876], [-6.072, -4.26, 10.986], [-5.434, 3.451, 11.214], [-2.152, 3.366, 11.379], [-4.159, 0.478, 11.436], [-7.85, -2.215, 11.676], [-1.779, -1.048, 11.718], [-4.194, -2.336, 11.712], [-2.182, 6.178, 11.752], [-7.725, 3.546, 12.072], [-6.252, 1.47, 12.742], [-8.192, -4.405, 12.757], [-6.226, 5.634, 12.757], [-3.857, 4.7, 12.774], [-2.145, 1.154, 12.811], [-5.835, -0.947, 12.842], [-4.23, 7.329, 12.992], [-8.266, -0.103, 13.036], [-9.912, 3.541, 13.141], [-2.099, 8.204, 13.601], [-6.1, -3.351, 13.553], [-4.113, 2.421, 13.553], [-6.038, 3.909, 14.131], [-4.411, 0.04, 14.145], [-1.87, 3.376, 14.147], [-7.916, 2.159, 14.211], [-3.872, -2.46, 14.217], [-2.443, 5.832, 14.238], [-7.994, -1.856, 14.245], [-1.971, -0.7, 14.276], [-8.475, 4.692, 14.284], [-4.786, 5.874, 14.91], [-6.747, 0.146, 14.958], [-0.792, 1.331, 14.992], [-7.129, 5.945, 15.612], [-9.144, 0.134, 15.642], [-3.14, 1.318, 15.611], [-5.632, -1.938, 15.608], [-9.644, 2.692, 15.652], [-3.608, 3.842, 15.581], [-7.562, -3.636, 15.619], [-3.585, 7.936, 15.635], [-5.564, 2.165, 15.605], [-1.429, 4.739, 16.282], [-3.449, -1.032, 16.28], [-7.441, 3.587, 16.279], [-7.267, -1.314, 16.96], [-1.259, -0.157, 16.982], [-5.261, 4.48, 16.943], [-7.294, -5.379, 16.972], [-3.293, 6.195, 16.957], [-5.294, 0.424, 16.96], [-5.765, 7.05, 16.95], [-7.779, 1.26, 16.976], [-1.768, 2.42, 16.975], [-6.103, -3.352, 17.669], [-2.103, 8.223, 17.684], [-4.111, 2.443, 17.665], [-8.469, -3.336, 18.331], [-4.465, 8.257, 18.336], [-6.472, 2.46, 18.329], [-8.966, -0.784, 18.338], [-2.948, 0.384, 18.332], [-6.953, 5.011, 18.326], [-2.902, 4.463, 18.33], [-4.908, -1.315, 18.332], [-8.921, 3.311, 18.345], [-4.764, 5.914, 18.984], [-6.787, 0.116, 18.996], [-0.763, 1.278, 19.003], [-2.594, 6.8, 19.715], [-4.618, 1.006, 19.694], [-6.607, -4.791, 19.688], [-2.62, 2.718, 19.694], [-4.607, -3.069, 19.688], [-8.641, 1.555, 19.715], [-7.098, -2.206, 19.696], [-3.083, 9.375, 19.714], [-5.095, 3.587, 19.687], [-1.424, 4.743, 20.377], [-3.431, -1.028, 20.389], [-7.446, 3.588, 20.396], [-3.792, 4.767, 21.025], [-5.799, -1.006, 21.048], [-9.828, 3.628, 21.051], [-4.274, 7.335, 21.059], [-6.29, 1.51, 21.044], [-8.296, -4.263, 21.051], [-6.224, 5.648, 21.019], [-8.263, -0.168, 21.057], [-2.221, 0.99, 21.084]]}, "structure_relaxed_in_r2scan": {"lattice_angstrom": [[-2.007, 10.427, 0.0], [-8.027, -6.951, 0.0], [4.553, -1.221, 36.723]], "species": ["Ga", "Ga", "Ga", "Cr", "Cr", "Cr", "Cr", "Cr", "Cr", "Cr", "Cr", "Cr", "Ga", "Ga", "Ga", "Cr", "Cr", "Cr", "Cr", "Cr", "Cr", "Cr", "Cr", "Cr", "Ge", "Ga", "Ge", "Ge", "Ga", "Ge", "Ge", "Ga", "Ga", "Ge", "Ge", "Ge", "Ge", "Ge", "Ge", "Ge", "Ge", "Ge", "Ge", "Ge", "Ge", "Ge", "Ge", "Ge", "Ge", "Ge", "Ge", "Ge", "Ge", "Ge", "Ge", "Ge", "Ge", "Ge", "Ge", "Ge", "Ge", "Ge", "Ge", "Ge", "Ge", "Ge", "Ge", "Ge", "Ge", "Ge", "Ge", "Ge", "Ge", "Ge", "Ge", "Ge", "Ge", "Ge", "Ge", "Ge", "Ge", "Ge", "Ge", "Ge", "Ge", "Ge", "Ge", "Ge", "Ge", "Ge", "Ge", "Ge", "Ge", "Ge", "Ge", "Ge", "Ge", "Ge", "Ge", "Ge", "Ge", "Ge", "Ge", "Ge", "Ge", "Ge", "Ge", "Ge", "Ge", "Ge", "Ge", "Ge", "Ge", "Ge", "Ge", "Ge", "Ge", "Ge", "Ge", "Ge", "Ge", "Ge", "Ge", "Ga", "Ge", "Ge", "Ge", "Ga", "Ga", "Ge", "Ge", "Ga", "Cr", "Cr", "Cr", "Cr", "Cr", "Cr", "Cr", "Cr", "Cr", "Ga", "Ga", "Ga", "Cr", "Cr", "Cr", "Cr", "Cr", "Cr", "Cr", "Cr", "Cr", "Ga", "Ga", "Ga", "Cr", "Cr", "Cr", "Cr", "Cr", "Cr", "Cr", "Cr", "Cr", "Ga", "Ga", "Ga", "Cr", "Cr", "Cr", "Cr", "Cr", "Cr", "Cr", "Cr", "Cr", "Ga", "Ga", "Ga", "Cr", "Cr", "Cr", "Cr", "Cr", "Cr", "Cr", "Cr", "Cr", "Ga", "Ga", "Ga", "Cr", "Cr", "Cr", "Cr", "Cr", "Cr", "Cr", "Cr", "Cr", "Ga", "Ga", "Ga", "Cr", "Cr", "Cr", "Cr", "Cr", "Cr", "Cr", "Cr", "Cr"], "cartesian_positions_angstrom": [[-2.629, 4.844, -14.998], [-8.663, 3.648, -14.975], [-4.654, -0.977, -14.94], [-2.931, 2.529, -14.27], [-4.869, -3.313, -14.269], [-6.566, 4.608, -14.27], [-6.519, 0.443, -14.198], [-4.541, 6.161, -14.252], [-0.478, 1.618, -14.251], [-8.486, -1.201, -14.198], [-8.943, 1.333, -14.201], [-2.493, -0.072, -14.195], [-3.385, 8.206, -13.581], [-7.241, -3.322, -13.608], [-5.307, 2.588, -13.566], [-1.547, 3.721, -13.09], [-2.202, 10.314, -13.075], [-4.104, 0.551, -13.052], [-2.184, 6.177, -12.867], [-7.668, 2.588, -12.862], [-3.962, 4.489, -12.793], [-8.284, 4.997, -12.766], [-3.834, -2.076, -12.738], [-6.04, -1.366, -12.791], [-6.01, 5.91, -12.188], [-1.974, 1.603, -12.095], [-6.494, 0.82, -11.704], [-9.351, 1.188, -11.703], [-8.182, -1.411, -11.419], [-2.012, -0.759, -11.456], [-6.086, -3.379, -11.179], [-3.896, 6.748, -11.089], [-5.845, 3.551, -11.117], [-9.14, 3.632, -10.902], [-2.328, 4.103, -10.894], [-4.481, -0.37, -10.854], [-8.054, -0.064, -8.904], [-6.039, -3.475, -8.65], [-4.014, 6.946, -8.635], [-6.007, 3.458, -8.648], [-9.941, 3.447, -8.571], [-2.049, 3.56, -8.524], [-4.088, -0.046, -8.481], [-1.995, 1.154, -7.881], [-1.958, 8.038, -7.821], [-6.127, 1.132, -7.807], [-8.011, -2.273, -7.783], [-4.018, -2.373, -7.768], [-7.975, 4.647, -7.762], [-4.067, 4.655, -7.735], [-8.027, -2.317, -5.325], [-2.007, 8.11, -5.325], [-6.02, 1.158, -5.325], [-8.027, 4.634, -5.325], [-2.007, 1.158, -5.325], [-4.013, 4.634, -5.325], [-4.013, -2.317, -5.325], [-6.02, -1.158, -4.506], [-8.027, 2.317, -4.506], [-4.013, 2.317, -4.506], [-6.02, 5.793, -4.506], [-8.027, -4.634, -4.506], [-2.007, 5.793, -4.506], [-2.007, -1.158, -4.506], [-6.02, -1.158, -2.048], [-8.027, 2.317, -2.048], [-4.013, 2.317, -2.048], [-6.02, 5.793, -2.048], [-8.027, -4.634, -2.048], [-2.007, 5.793, -2.048], [-2.007, -1.158, -2.048], [-4.013, 0.0, -1.229], [-6.02, 3.476, -1.229], [-2.007, 3.476, -1.229], [-4.013, 6.951, -1.229], [-6.02, -3.476, -1.229], [-8.027, 0.0, -1.229], [-2.007, 10.427, -1.229], [-4.013, 0.0, 1.229], [-6.02, 3.476, 1.229], [-2.007, 3.476, 1.229], [-4.013, 6.951, 1.229], [-6.02, -3.476, 1.229], [-8.027, 0.0, 1.229], [0.0, 0.0, 1.229], [-2.007, 1.158, 2.048], [-4.013, 4.634, 2.048], [-8.027, -2.317, 2.048], [-2.007, 8.11, 2.048], [-4.013, -2.317, 2.048], [-6.02, 1.158, 2.048], [-8.027, 4.634, 2.048], [-2.007, 1.158, 4.506], [-4.013, 4.634, 4.506], [-8.027, -2.317, 4.506], [-2.007, 8.11, 4.506], [-4.013, -2.317, 4.506], [-6.02, 1.158, 4.506], [-8.027, 4.634, 4.506], [-8.027, -4.634, 5.325], [-2.007, 5.793, 5.325], [-6.02, -1.158, 5.325], [-8.027, 2.317, 5.325], [-2.007, -1.158, 5.325], [-4.013, 2.317, 5.325], [-6.02, 5.793, 5.325], [-6.084, 5.758, 7.716], [-8.076, -4.575, 7.735], [-5.974, -1.175, 7.792], [-4.005, 2.306, 7.775], [-7.983, 2.356, 7.82], [-2.004, 5.744, 7.852], [-2.076, -1.127, 7.871], [-4.084, 6.888, 8.508], [-8.04, -6.884, 8.517], [-7.965, 0.01, 8.565], [-6.05, -3.518, 8.601], [-5.945, 3.494, 8.665], [-2.04, 3.434, 8.754], [-4.063, 0.054, 8.794], [-4.583, 6.226, 10.822], [-8.01, -6.215, 10.869], [-7.242, 0.241, 10.887], [-6.071, -4.255, 10.953], [-5.378, 3.393, 11.136], [-2.148, 3.368, 11.322], [-4.144, 0.438, 11.357], [-7.788, -2.234, 11.63], [-1.719, -1.022, 11.68], [-4.193, -2.372, 11.684], [-2.202, 6.195, 11.705], [-7.669, 3.561, 12.033], [-6.223, 1.513, 12.696], [-8.244, -4.408, 12.756], [-6.223, 5.592, 12.753], [-3.803, 4.672, 12.772], [-2.177, 1.13, 12.812], [-5.799, -0.956, 12.819], [-4.21, 7.398, 12.981], [-8.294, -0.16, 13.014], [-9.833, 3.543, 13.128], [-2.077, 8.215, 13.652], [-6.11, -3.361, 13.521], [-4.121, 2.414, 13.568], [-6.032, 3.936, 14.127], [-4.418, 0.046, 14.137], [-1.87, 3.356, 14.126], [-7.867, 2.16, 14.16], [-3.864, -2.43, 14.191], [-2.438, 5.81, 14.179], [-8.012, -1.862, 14.22], [-1.997, -0.671, 14.223], [-8.46, 4.701, 14.239], [-4.781, 5.894, 14.873], [-6.745, 0.138, 14.916], [-0.786, 1.323, 14.972], [-7.126, 5.963, 15.615], [-9.122, 0.138, 15.664], [-3.14, 1.329, 15.629], [-5.636, -1.944, 15.598], [-9.652, 2.702, 15.655], [-3.624, 3.845, 15.595], [-7.557, -3.639, 15.627], [-3.582, 7.93, 15.643], [-5.565, 2.155, 15.616], [-1.439, 4.737, 16.258], [-3.447, -1.027, 16.269], [-7.448, 3.592, 16.257], [-7.274, -1.311, 16.942], [-1.255, -0.151, 16.989], [-5.266, 4.482, 16.927], [-7.297, -5.375, 16.962], [-3.294, 6.207, 16.947], [-5.298, 0.424, 16.959], [-5.757, 7.054, 16.945], [-7.772, 1.258, 16.962], [-1.764, 2.422, 16.973], [-6.097, -3.345, 17.681], [-2.101, 8.23, 17.694], [-4.115, 2.445, 17.688], [-8.468, -3.322, 18.336], [-4.471, 8.264, 18.348], [-6.478, 2.476, 18.352], [-8.97, -0.789, 18.335], [-2.95, 0.379, 18.349], [-6.96, 5.006, 18.334], [-2.89, 4.465, 18.335], [-4.896, -1.306, 18.342], [-8.911, 3.318, 18.355], [-4.765, 5.908, 18.984], [-6.792, 0.12, 18.994], [-0.761, 1.289, 19.013], [-2.6, 6.81, 19.736], [-4.617, 1.002, 19.731], [-6.599, -4.78, 19.711], [-2.632, 2.719, 19.723], [-4.61, -3.063, 19.716], [-8.651, 1.57, 19.727], [-7.089, -2.21, 19.719], [-3.09, 9.384, 19.731], [-5.102, 3.582, 19.718], [-1.424, 4.75, 20.383], [-3.431, -1.03, 20.441], [-7.452, 3.595, 20.439], [-3.79, 4.769, 21.057], [-5.808, -0.999, 21.061], [-9.839, 3.627, 21.064], [-4.274, 7.32, 21.07], [-6.288, 1.511, 21.068], [-8.294, -4.247, 21.072], [-6.216, 5.658, 21.035], [-8.259, -0.16, 21.062], [-2.22, 1.002, 21.1]]}}], "notes_on_the_results": {"notes": ["at hole barriers under 0.02 eV the Fermi level is inside r²SCAN's own valence band, whose holes may hold the barrier up"]}, "run_times": ["structure search with the learned potential PET-MAD, 2 runs (212 to 213 atoms): 1,347 to 1,645 s each on 16 vCPUs (AMD EPYC).", "r²SCAN relaxation in our DFT code, 2 runs (212 to 213 atoms): 339 to 700 s each on 60 vCPUs (AMD EPYC, Intel Xeon).", "r²SCAN single point in our DFT code (212 atoms): 1,549 s on 60 vCPUs (Intel Xeon).", "r²SCAN single point in our DFT code (213 atoms): 367 s on 60 vCPUs (AMD EPYC)."]}